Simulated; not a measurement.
{"formula": "Pb2O3", "space_group": "P2_1/c", "property": "shifts of the vibrations at Γ with pressure", "method": {"name": "harmonic modes at Γ, from force constants by perturbation theory in r²SCAN, in cells with 2% less and more volume, with the shape and atoms relaxed", "program": "The DFT code, with our own scripts for the modes and their slopes", "known_error": "In our tests on 14 insulators without moments, half of 62 measured slopes, all under 10 cm⁻¹ per GPa, were met within 0.4, and nine in ten within 1.1."}, "notes": ["A Grüneisen parameter is −d ln ν/d ln V, and a slope is that times the frequency over the bulk modulus, both at zero pressure and 0 K.", "Under 50 cm⁻¹ neither a Grüneisen parameter nor a slope counts as a value, since a small error in the forces can change them much.", "In our tests, two codes' Grüneisen parameters differed by up to 0.15 for lines above 170 cm⁻¹, and mostly by up to 0.4 for those from 90 to 150, and none under 90 was compared. For a line near 90 cm⁻¹ that pressure softens fast, they were −5.9 and −4.4.", "Polar modes are taken at their transverse frequencies.", "The cell's angles change too, so the axes' changes needn't add up to the volume's.", "The vibrations are calculated without spin–orbit coupling, which can shift them with such heavy atoms.", "The remaining notes are on the crystal's structure and ground state.", "The gap in r²SCAN is typically 20 to 30% too narrow, by our tests."], "caution": "The crystal's structure or ground state is in some doubt; see the notes after the results.", "values": {"highest_mode_slope_cm-1_per_GPa": 8.1, "highest_mode_gruneisen_parameter": 1.11, "least_gruneisen_parameter_of_modes_from_50_cm-1": -1.4, "modes": [{"frequency_cm-1": 41, "symmetry": "Bg", "allowed_in": "Raman", "gruneisen_parameter": null, "slope_cm-1_per_GPa": null, "kinetic_energy_and_motion": "Pb 97%"}, {"frequency_cm-1": 52, "symmetry": "Bu", "allowed_in": "infrared", "gruneisen_parameter": -1.4, "slope_cm-1_per_GPa": -1.0, "kinetic_energy_and_motion": "Pb 96%"}, {"frequency_cm-1": 53, "symmetry": "Ag", "allowed_in": "Raman", "gruneisen_parameter": -1.3, "slope_cm-1_per_GPa": -0.9, "kinetic_energy_and_motion": "Pb 99%"}, {"frequency_cm-1": 56, "symmetry": "Au", "allowed_in": "infrared", "gruneisen_parameter": 1.0, "slope_cm-1_per_GPa": 0.7, "kinetic_energy_and_motion": "Pb 95%"}, {"frequency_cm-1": 60, "symmetry": "Bu", "allowed_in": "infrared", "gruneisen_parameter": -0.6, "slope_cm-1_per_GPa": -0.4, "kinetic_energy_and_motion": "Pb 94%"}, {"frequency_cm-1": 68, "symmetry": "Ag", "allowed_in": "Raman", "gruneisen_parameter": 0.4, "slope_cm-1_per_GPa": 0.3, "kinetic_energy_and_motion": "Pb 97%"}, {"frequency_cm-1": 72, "symmetry": "Ag", "allowed_in": "Raman", "gruneisen_parameter": 2.9, "slope_cm-1_per_GPa": 2.7, "kinetic_energy_and_motion": "Pb 95%"}, {"frequency_cm-1": 74, "symmetry": "Bg", "allowed_in": "Raman", "gruneisen_parameter": 2.2, "slope_cm-1_per_GPa": 2.1, "kinetic_energy_and_motion": "Pb 90%"}, {"frequency_cm-1": 75, "symmetry": "Au", "allowed_in": "infrared", "gruneisen_parameter": 0.4, "slope_cm-1_per_GPa": 0.3, "kinetic_energy_and_motion": "Pb 95%"}, {"frequency_cm-1": 83, "symmetry": "Bu", "allowed_in": "infrared", "gruneisen_parameter": 2.2, "slope_cm-1_per_GPa": 2.4, "kinetic_energy_and_motion": "Pb 73%, O 27%"}, {"frequency_cm-1": 84, "symmetry": "Au", "allowed_in": "infrared", "gruneisen_parameter": 0.1, "slope_cm-1_per_GPa": 0.2, "kinetic_energy_and_motion": "Pb 90%"}, {"frequency_cm-1": 91, "symmetry": "Ag", "allowed_in": "Raman", "gruneisen_parameter": 0.6, "slope_cm-1_per_GPa": 0.8, "kinetic_energy_and_motion": "Pb 97%"}, {"frequency_cm-1": 93, "symmetry": "Bg", "allowed_in": "Raman", "gruneisen_parameter": 1.1, "slope_cm-1_per_GPa": 1.3, "kinetic_energy_and_motion": "Pb 96%"}, {"frequency_cm-1": 102, "symmetry": "Au", "allowed_in": "infrared", "gruneisen_parameter": 2.7, "slope_cm-1_per_GPa": 3.5, "kinetic_energy_and_motion": "Pb 70%, O 30%"}, {"frequency_cm-1": 106, "symmetry": "Bg", "allowed_in": "Raman", "gruneisen_parameter": 0.5, "slope_cm-1_per_GPa": 0.7, "kinetic_energy_and_motion": "Pb 92%"}, {"frequency_cm-1": 114, "symmetry": "Bu", "allowed_in": "infrared", "gruneisen_parameter": 0.0, "slope_cm-1_per_GPa": 0.0, "kinetic_energy_and_motion": "Pb 95%"}, {"frequency_cm-1": 123, "symmetry": "Ag", "allowed_in": "Raman", "gruneisen_parameter": 0.8, "slope_cm-1_per_GPa": 1.3, "kinetic_energy_and_motion": "Pb 86%"}, {"frequency_cm-1": 139, "symmetry": "Au", "allowed_in": "infrared", "gruneisen_parameter": 0.8, "slope_cm-1_per_GPa": 1.4, "kinetic_energy_and_motion": "Pb 83%, O 17%"}, {"frequency_cm-1": 140, "symmetry": "Bg", "allowed_in": "Raman", "gruneisen_parameter": 0.7, "slope_cm-1_per_GPa": 1.3, "kinetic_energy_and_motion": "Pb 70%, O 30%"}, {"frequency_cm-1": 149, "symmetry": "Bg", "allowed_in": "Raman", "gruneisen_parameter": 0.5, "slope_cm-1_per_GPa": 1.0, "kinetic_energy_and_motion": "O 55%, Pb 45%"}, {"frequency_cm-1": 156, "symmetry": "Ag", "allowed_in": "Raman", "gruneisen_parameter": 0.5, "slope_cm-1_per_GPa": 0.9, "kinetic_energy_and_motion": "Pb 81%, O 19%"}, {"frequency_cm-1": 172, "symmetry": "Bg", "allowed_in": "Raman", "gruneisen_parameter": 0.5, "slope_cm-1_per_GPa": 1.1, "kinetic_energy_and_motion": "O 81%, Pb 19%"}, {"frequency_cm-1": 181, "symmetry": "Ag", "allowed_in": "Raman", "gruneisen_parameter": 0.9, "slope_cm-1_per_GPa": 2.1, "kinetic_energy_and_motion": "O 75%, Pb 25%"}, {"frequency_cm-1": 187, "symmetry": "Au", "allowed_in": "infrared", "gruneisen_parameter": 1.05, "slope_cm-1_per_GPa": 2.5, "kinetic_energy_and_motion": "O 75%, Pb 25%"}, {"frequency_cm-1": 192, "symmetry": "Bu", "allowed_in": "infrared", "gruneisen_parameter": -0.15, "slope_cm-1_per_GPa": -0.4, "kinetic_energy_and_motion": "O 91%"}, {"frequency_cm-1": 208, "symmetry": "Ag", "allowed_in": "Raman", "gruneisen_parameter": 1.02, "slope_cm-1_per_GPa": 2.7, "kinetic_energy_and_motion": "O 94%"}, {"frequency_cm-1": 213, "symmetry": "Bg", "allowed_in": "Raman", "gruneisen_parameter": 0.61, "slope_cm-1_per_GPa": 1.7, "kinetic_energy_and_motion": "Pb 73%, O 27%"}, {"frequency_cm-1": 217, "symmetry": "Au", "allowed_in": "infrared", "gruneisen_parameter": 0.76, "slope_cm-1_per_GPa": 2.1, "kinetic_energy_and_motion": "O 78%, Pb 22%"}, {"frequency_cm-1": 226, "symmetry": "Bu", "allowed_in": "infrared", "gruneisen_parameter": 0.39, "slope_cm-1_per_GPa": 1.1, "kinetic_energy_and_motion": "O 71%, Pb 29%"}, {"frequency_cm-1": 258, "symmetry": "Ag", "allowed_in": "Raman", "gruneisen_parameter": -0.03, "slope_cm-1_per_GPa": -0.1, "kinetic_energy_and_motion": "O 99%"}, {"frequency_cm-1": 268, "symmetry": "Bg", "allowed_in": "Raman", "gruneisen_parameter": 0.14, "slope_cm-1_per_GPa": 0.5, "kinetic_energy_and_motion": "O 95%"}, {"frequency_cm-1": 273, "symmetry": "Bu", "allowed_in": "infrared", "gruneisen_parameter": 0.9, "slope_cm-1_per_GPa": 3.2, "kinetic_energy_and_motion": "O 97%"}, {"frequency_cm-1": 292, "symmetry": "Au", "allowed_in": "infrared", "gruneisen_parameter": 0.56, "slope_cm-1_per_GPa": 2.1, "kinetic_energy_and_motion": "O 93%; stretches Pb–O"}, {"frequency_cm-1": 295, "symmetry": "Au", "allowed_in": "infrared", "gruneisen_parameter": 0.01, "slope_cm-1_per_GPa": 0.0, "kinetic_energy_and_motion": "O 98%"}, {"frequency_cm-1": 312, "symmetry": "Ag", "allowed_in": "Raman", "gruneisen_parameter": 0.27, "slope_cm-1_per_GPa": 1.1, "kinetic_energy_and_motion": "O 97%; stretches Pb–O"}, {"frequency_cm-1": 316, "symmetry": "Bu", "allowed_in": "infrared", "gruneisen_parameter": 0.17, "slope_cm-1_per_GPa": 0.7, "kinetic_energy_and_motion": "O 94%; stretches Pb–O"}, {"frequency_cm-1": 336, "symmetry": "Bg", "allowed_in": "Raman", "gruneisen_parameter": 0.45, "slope_cm-1_per_GPa": 2.0, "kinetic_energy_and_motion": "O 98%; stretches Pb–O"}, {"frequency_cm-1": 340, "symmetry": "Ag", "allowed_in": "Raman", "gruneisen_parameter": 1.06, "slope_cm-1_per_GPa": 4.6, "kinetic_energy_and_motion": "O 100%; stretches Pb–O"}, {"frequency_cm-1": 342, "symmetry": "Au", "allowed_in": "infrared", "gruneisen_parameter": 0.91, "slope_cm-1_per_GPa": 4.0, "kinetic_energy_and_motion": "O 94%; stretches Pb–O"}, {"frequency_cm-1": 366, "symmetry": "Au", "allowed_in": "infrared", "gruneisen_parameter": 0.88, "slope_cm-1_per_GPa": 4.2, "kinetic_energy_and_motion": "O 94%; stretches Pb–O"}, {"frequency_cm-1": 386, "symmetry": "Bu", "allowed_in": "infrared", "gruneisen_parameter": 0.94, "slope_cm-1_per_GPa": 4.7, "kinetic_energy_and_motion": "O 97%; stretches Pb–O"}, {"frequency_cm-1": 387, "symmetry": "Ag", "allowed_in": "Raman", "gruneisen_parameter": 1.11, "slope_cm-1_per_GPa": 5.6, "kinetic_energy_and_motion": "O 97%; stretches Pb–O"}, {"frequency_cm-1": 393, "symmetry": "Bg", "allowed_in": "Raman", "gruneisen_parameter": 0.64, "slope_cm-1_per_GPa": 3.2, "kinetic_energy_and_motion": "O 98%; stretches Pb–O"}, {"frequency_cm-1": 393, "symmetry": "Bu", "allowed_in": "infrared", "gruneisen_parameter": 0.5, "slope_cm-1_per_GPa": 2.5, "kinetic_energy_and_motion": "O 92%; stretches Pb–O"}, {"frequency_cm-1": 401, "symmetry": "Bg", "allowed_in": "Raman", "gruneisen_parameter": 0.85, "slope_cm-1_per_GPa": 4.4, "kinetic_energy_and_motion": "O 98%; stretches Pb–O"}, {"frequency_cm-1": 403, "symmetry": "Au", "allowed_in": "infrared", "gruneisen_parameter": 1.36, "slope_cm-1_per_GPa": 7.1, "kinetic_energy_and_motion": "O 98%; stretches Pb–O"}, {"frequency_cm-1": 429, "symmetry": "Bu", "allowed_in": "infrared", "gruneisen_parameter": 1.11, "slope_cm-1_per_GPa": 6.2, "kinetic_energy_and_motion": "O 98%; stretches Pb–O"}, {"frequency_cm-1": 458, "symmetry": "Bu", "allowed_in": "infrared", "gruneisen_parameter": 1.19, "slope_cm-1_per_GPa": 7.0, "kinetic_energy_and_motion": "O 97%; stretches Pb–O"}, {"frequency_cm-1": 463, "symmetry": "Ag", "allowed_in": "Raman", "gruneisen_parameter": 0.58, "slope_cm-1_per_GPa": 3.5, "kinetic_energy_and_motion": "O 96%; stretches Pb–O"}, {"frequency_cm-1": 467, "symmetry": "Bg", "allowed_in": "Raman", "gruneisen_parameter": 0.74, "slope_cm-1_per_GPa": 4.5, "kinetic_energy_and_motion": "O 98%; stretches Pb–O"}, {"frequency_cm-1": 467, "symmetry": "Au", "allowed_in": "infrared", "gruneisen_parameter": 0.61, "slope_cm-1_per_GPa": 3.7, "kinetic_energy_and_motion": "O 94%; stretches Pb–O"}, {"frequency_cm-1": 476, "symmetry": "Bg", "allowed_in": "Raman", "gruneisen_parameter": 0.82, "slope_cm-1_per_GPa": 5.1, "kinetic_energy_and_motion": "O 96%; stretches Pb–O"}, {"frequency_cm-1": 503, "symmetry": "Au", "allowed_in": "infrared", "gruneisen_parameter": 1.02, "slope_cm-1_per_GPa": 6.6, "kinetic_energy_and_motion": "O 99%; stretches Pb–O"}, {"frequency_cm-1": 517, "symmetry": "Bu", "allowed_in": "infrared", "gruneisen_parameter": 0.92, "slope_cm-1_per_GPa": 6.2, "kinetic_energy_and_motion": "O 100%; stretches Pb–O"}, {"frequency_cm-1": 517, "symmetry": "Ag", "allowed_in": "Raman", "gruneisen_parameter": 1.33, "slope_cm-1_per_GPa": 8.9, "kinetic_energy_and_motion": "O 98%; stretches Pb–O"}, {"frequency_cm-1": 527, "symmetry": "Ag", "allowed_in": "Raman", "gruneisen_parameter": 0.7, "slope_cm-1_per_GPa": 4.8, "kinetic_energy_and_motion": "O 98%; stretches Pb–O"}, {"frequency_cm-1": 565, "symmetry": "Bg", "allowed_in": "Raman", "gruneisen_parameter": 1.11, "slope_cm-1_per_GPa": 8.1, "kinetic_energy_and_motion": "O 99%; stretches Pb–O"}], "bulk_modulus_GPa": 77, "percent_change_of_axes_for_1_percent_of_volume": {"a": 0.32, "b": 0.25, "c": 0.39}}, "structure": {"cell": {"a": 7.601, "b": 5.673, "c": 7.879, "beta": 113.02}, "sites": [["Pb", "4e", 0.0871, 0.2457, 0.1165], ["Pb", "4e", 0.3876, 0.7423, 0.8499], ["O", "4e", 0.0629, 0.0697, 0.3584], ["O", "4e", 0.1907, 0.5899, 0.551], ["O", "4e", 0.3677, 0.1272, 0.7621]], "relaxed_in": "r²SCAN", "starting_structure": "a calculated one from the Materials Project"}, "ground_state": {"method": "r²SCAN", "program": "dft", "energy_above_hull_meV_per_atom": 9, "magnetic_order": "none"}, "notes_on_the_results": {"notes": ["A separate calculation of its harmonic spectrum, by frozen waves, found no imaginary mode at its own wavevectors.", "The remaining notes are on the crystal's structure and ground state.", "Learned potentials relaxed some other structures of this formula and put them higher, and DFT didn't calculate them, so one may still be lower."]}, "run_times": {"this_property": ["r²SCAN relaxation in a fixed cell, 7 runs (20 atoms, 120 k-points): from 13 s (3 steps) to 48 s (7 steps) on 16 vCPUs, summing to 3.2 min.", "r²SCAN DFPT Γ-point phonons with their ground state, 2 runs (20 atoms, 60 k-points): 39 to 65 s each on 16 vCPUs (AMD EPYC).", "r²SCAN DFPT Γ-point phonons with their ground state (20 atoms, 60 k-points): 5 s on one H100 GPU.", "Together these used 80 vCPU-minutes and 5 s of an H100."]}}